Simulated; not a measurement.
{"formula": "Ca3Al8", "space_group": "Immm", "property": "optical response and colour of a metal", "method": {"name": "r²SCAN", "program": "dft", "known_error": "In our tests on 21 metals, its reflectance near 633 nm missed the measured one by 4 percentage points in the median, but by 19 to 28 in copper, TiN and AuAl₂, and in an earlier test by 38 in VN."}, "notes": ["The spectrum is that of independent particles, without local fields or spin–orbit coupling. The free electrons' damping isn't calculated, but taken as 0.1 eV. The transitions between bands are smeared by 0.1 eV, and their lifetimes, which would smooth peaks and dips, are left out.", "A reflectance is a flat surface's at normal incidence, and the colour is that of its mirror reflection in daylight. They and ε are means over polarisations. The film is free-standing and has that mean ε, and the sunlight is AM1.5G. The sphere is far smaller than the wavelength, and a value for a range is a mean over photon energy. The dip is the lowest clear local minimum from 390 to 750 nm, and its place is only rough.", "The lowest plasmon is taken as the first energy at which ε₁ rises through zero with an ε₂ under 2, or under 5 if that zero is sharp. The strongest peak of energy loss can lie far higher. Over 8 eV ε₁ often grazes zero, so the plasmon can be many eV wide, and another zero could have counted. Its energy hasn't been tested against measurement."], "values": {"unscreened_plasma_energy_of_free_electrons_eV": 4.49, "least_unscreened_plasma_energy_over_polarisations_eV": 2.47, "polarisation_of_plasmon_and_onset": "along a", "lowest_plasmon_eV": 13.15, "interband_onset_eV": null, "reflectance_percent": {"450 nm": 62, "550 nm": 57, "633 nm": 56, "650 nm": 57}, "permittivity_at_633_nm": {"ε1": -0.55, "ε2": 23}, "dip_in_reflectance": {"wavelength_nm": 610, "reflectance_percent": 55}, "interband_ε2": {"0.5 eV": 46, "0.75 eV": 21, "1 eV": 16, "1.25 eV": 17, "1.5 eV": 25, "2 eV": 22, "3 eV": 16, "5 eV": 4.3}, "plasmonic_quality_−ε1/ε2_at_633_nm": 0.02, "colour_CIELAB": {"L*": 80, "a*": -1, "b*": -4, "C*": 4}, "sunlight_absorbed_by_an_opaque_piece_percent": 40, "daylight_through_a_10_nm_film_percent": 18, "width_of_hyperbolic_range_eV": 0.04, "absorption_of_a_small_sphere_in_water_um2_per_um3": {"400 to 700 nm": 13, "700 to 1350 nm": 5.4}, "mean_interband_ε2_from_800_to_2500_nm": 22}, "structure": {"cell": {"a": 4.098, "b": 4.482, "c": 26.951}, "sites": [["Ca", "2a", 0, 0, 0], ["Ca", "4j", 0.5, 0, 0.3526], ["Al", "4i", 0, 0, 0.2532], ["Al", "4i", 0, 0, 0.4518], ["Al", "4j", 0.5, 0, 0.0955], ["Al", "4j", 0.5, 0, 0.1914]], "relaxed_in": "r²SCAN", "starting_structure": "a calculated one from the Alexandria database"}, "ground_state": {"method": "r²SCAN", "program": "dft", "energy_above_hull_meV_per_atom": 45, "magnetic_order": "none"}, "notes_on_the_results": {"notes": ["The free electrons' plasma energy is 4.49 eV (5.8 along a, 4.5 along b and 2.5 along c). The plasmon is given for light polarised along a, where the crystal conducts best. That polarisation's ε₁ first rises through zero at 1.97 eV, but with an ε₂ of 15 that is too damped to count as a plasmon. The lowest zero that is sharp, or has little loss, is the plasmon at 13.15 eV.", "Up to 8 eV, the mean ε₂ of the transitions between bands has a local peak of 31 at 1.7 eV. For light polarised along a, the ε₂ of the transitions between bands is already over 1 at 0.3 eV, the lowest energy that is looked at, so no onset is given. A clear window, in which it stays under 1 just above the plasmon, is looked for only where the plasmon lies under 5 eV.", "At 633 nm, by axis, ε is −0.14 + 14i along a, 0.10 + 29i along b and −1.6 + 25i along c. Depending on the polarisation, it reflects 49% along a, 60% along b and 59% along c, a contrast of 11 points.", "The absorption of a small sphere of it in water has no strong, clear peak between 0.5 and 5 eV, but rises to 106 μm² per μm³ by 5 eV. The sphere's plasmon needs ε₁ near −3.5 and a small ε₂.", "From 0.43 eV to 2.43 eV, ε₁ is negative for one polarisation and positive for another. But to count as hyperbolic it has to be larger in size than ε₂ in both, and no such range is 0.05 eV wide. Within that stretch it comes nearest at 1.17 eV, where ε is −14 + 13i along a, 0.36 + 15i along b and 22 + 21i along c."]}, "run_times": {"this_property": ["r²SCAN single point with independent-particle optics (11 atoms, 256 k-points, 128-point k-mesh for the optics, 114 bands, k·p interpolation between the k-points): 2.6 min on 4 vCPUs (AMD EPYC)."]}}